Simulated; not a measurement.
{"formula": "GaIrS", "space_group": "Pmn2_1", "property": "refractive index and optical absorption", "method": {"name": "r²SCAN with spin–orbit coupling, by independent particles, with the shift that would give HSE06's gap without the coupling, and without excitons, local fields or phonons", "program": "dft", "known_error": "In our tests it missed 15 measured gaps of compounds of Tl, Pb or Bi by 0.4 eV on average, mostly too low, and eight refractive indices were 4% too high."}, "notes": ["Each transition is smeared by 0.1 eV, which limits how well an onset is placed.", "The onsets share the error of HSE06's gap. In our tests on nine compounds of Pd, Pt or Ir without moments, none an oxide, fluoride or chloride, HSE06 missed the measured gap by 0.3 eV on average, either way.", "The remaining notes are on the crystal's structure and ground state.", "With spin–orbit coupling a gap in r²SCAN is usually too narrow, so it needn't be nearer the real one than the gap without."], "values": {"refractive_index_at_long_wavelengths": 3.95, "electronic_permittivity": 15.6, "refractive_index_at_589_nm": 4.58, "refractive_index_at_589_nm_by_polarisation": {"along a": 4.71, "along b": 4.54, "along c": 4.53}, "birefringence_at_long_wavelengths": 0.368, "birefringence_at_589_nm": 0.186, "abbe_number": null, "onset_of_direct_absorption_at_1_per_μm_eV": 1.31, "onset_above_band_gap_eV": 0.2, "onset_of_direct_absorption_at_10_per_μm_eV": 1.7, "direct_absorption_at_589_nm_per_μm": 27, "efficiency_of_an_ideal_solar_cell_0.5_μm_thick_by_direct_absorption_percent": 26.2}, "structure": {"cell": {"a": 2.924, "b": 5.437, "c": 6.151}, "sites": [["Ga", "2a", 0, 0.0778, 0], ["Ir", "2a", 0, 0.2789, 0.3561], ["S", "2a", 0, 0.4225, 0.7376]], "relaxed_in": "r²SCAN", "starting_structure": "a calculated one from the Alexandria database"}, "ground_state": {"method": "r²SCAN", "program": "dft", "energy_above_hull_meV_per_atom": 64, "magnetic_order": "none"}, "notes_on_the_results": {"notes": ["Every transition is moved up by 0.47 eV, which without the coupling would make the least direct gap 1.56 eV, as in HSE06. The coupling narrows r²SCAN's least direct gap by 0.26 eV, to 0.82 eV, which the shift makes 1.30 eV. It narrows r²SCAN's band gap by 0.15 eV, and the same change turns the 1.26 eV in HSE06 into 1.11 eV.", "Some polarisation reaches 1 per μm at 1.30 eV, and at 1.56 eV all of them do, a spread of 0.27 eV. By axis, it is first reached at 1.56 eV along a, 1.34 eV along b and 1.30 eV along c.", "Up to 8 eV, the mean ε₂, smoothed, has peaks of 18 at 4.2 eV and 15 at 5.7 eV.", "Light of 589 nm lies above the direct gap, so the index there is the real part of a complex one, which we haven't tested and which can change fast with the wavelength. The mean index doesn't rise from 656 nm to 486, where it is 4.77 and 4.25, so it has no Abbe number.", "Sunlight (AM1.5G) offers 44.1 mA/cm² above the band gap of 1.11 eV, of which a film 500 nm thick on a mirror, with no reflection at its front, absorbs 35.2 by direct transitions. With only the radiative loss of a perfect absorber with that gap, a film's efficiency would be 26.2%.", "Without the coupling, by the same functional and shift, absorption would reach 1 per μm at 1.56 eV, which is 0.30 eV above its band gap of 1.26 eV; the spread between polarisations would be 0.14 eV; at 589 nm the absorption would be 29 per μm and the index 4.52; a film's efficiency would be 23.7%.", "The remaining notes are on the crystal's structure and ground state.", "At its size, the gap in r²SCAN is typically 20 to 40% too narrow, by our tests, and can be under half the real one."]}, "run_times": {"this_property": ["r²SCAN single point (6 atoms, 108 k-points): 7 s on 4 vCPUs (AMD EPYC).", "HSE06 single point with band energies (6 atoms, 225 k-points, bands at 11 k-points): 35 s on 16 vCPUs (AMD EPYC).", "HSE06 single point (6 atoms, 225 k-points): 46 s on 16 vCPUs (AMD EPYC).", "r²SCAN+SOC single point with band energies (6 atoms, 160 k-points, with a search for the band edges over many further k-points): 12 s on 16 vCPUs (AMD EPYC).", "r²SCAN+SOC single point with independent-particle optics (6 atoms, 500 k-points, 13,500-point k-mesh for the optics, 62 empty bands): 10 min on 32 vCPUs (AMD EPYC).", "r²SCAN single point with independent-particle optics (6 atoms, 500 k-points, 13,500-point k-mesh for the optics, 31 empty bands): 3.3 min on 16 vCPUs (AMD EPYC).", "r²SCAN single point with independent-particle optics (6 atoms, 350 k-points, 31 empty bands): 4.5 min on 4 vCPUs (AMD EPYC).", "Together these used 7.0 vCPU-hours."]}}